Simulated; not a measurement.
{"formula": "CsAgP2O6", "space_group": "P2_1/c", "property": "Bader charges", "method": {"name": "r²SCAN, with Bader's analysis of the density", "program": "our DFT code", "known_error": "In our tests on over 100 crystals, our DFT code's and VASP's mean charges of an element differed by 0.01 e in the median, and by about 0.3 e at most, in perchlorates, where our DFT code's match a calculation with all the electrons."}, "notes": ["Sites are numbered by element in the order of the structure's list, and are given only where an element's atoms differ by 0.05 e or more.", "A Bader charge is not an oxidation state: in a salt it's usually smaller, and in an alloy it also counts how the atoms share the space.", "Our own script averages the atoms' charges, and gives any maximum of the density on a bond between two like atoms of a non-metal or metalloid to those atoms.", "The remaining notes are on the crystal's structure and ground state.", "r²SCAN puts Cu's and Ag's filled d levels too high, so such a compound's gap is typically 0.8 to 1.5 eV too narrow, and can close."], "structure": {"cell": {"a": 6.475, "b": 13.712, "c": 7.501, "beta": 98.35}, "sites": [["Cs", "4e", 0.2377, 0.1591, 0.2446], ["Ag", "4e", 0.3122, 0.0277, 0.6864], ["P", "4e", 0.1823, 0.6385, 0.8682], ["P", "4e", 0.3268, 0.6668, 0.5163], ["O", "4e", 0.0305, 0.1504, 0.5828], ["O", "4e", 0.1625, 0.6684, 0.6581], ["O", "4e", 0.23, 0.6124, 0.3539], ["O", "4e", 0.2952, 0.5436, 0.8977], ["O", "4e", 0.3409, 0.7188, 0.9677], ["O", "4e", 0.459, 0.1423, 0.894]], "relaxed_in": "r²SCAN", "starting_structure": "a calculated one from the Materials Cloud three-dimensional crystals database, as copied in the data set Massive Atomic Diversity"}, "values": {"mean_charges_e": {"Cs": 0.91, "Ag": 0.74, "P": 3.85, "O": -1.56}, "charges_of_unlike_sites_e": {"O1": -1.54, "O2": -1.61, "O3": -1.53, "O4": -1.52, "O5": -1.61, "O6": -1.53}, "mean_basin_volumes_Å3": {"Cs": 35.0, "Ag": 22.0, "P": 3.0, "O": 16.5}}, "ground_state": {"method": "r²SCAN", "program": "our DFT code", "energy_above_hull_meV_per_atom": 0, "magnetic_order": "none"}, "run_times": {"this_property": ["Our DFT code, r²SCAN single point with Bader charges (40 atoms, 60 k-points): 42 s on 16 vCPUs (AMD EPYC)."]}}